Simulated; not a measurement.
{"formula": "Nb14SnSb", "space_group": "Cmmm", "property": "electric field gradients and quadrupole couplings", "method": {"name": "r²SCAN", "program": "dft", "known_error": "In our tests on 74 crystals, 83 quadrupole couplings of various elements lay typically 10% from the measured ones, and within 25% four times in five, though small ones can be far off."}, "notes": ["The gradients are for atoms at rest. Vzz is the tensor's principal value of largest size. A coupling is the size of eQVzz/h, for the isotope's tabulated quadrupole moment Q (Stone, IAEA, INDC(NDS)-0833, 2021). A site's number counts its element's sites in the structure's order.", "Spin–orbit coupling is left out, which can move the gradients at and beside Sn and Sb. In our tests it moved some heavy elements' by next to nothing, and Bi's in Bi₂Se₃ by over half."], "caution": "Some of these results are doubtful; see the notes after them.", "structure": {"cell": {"a": 6.919, "b": 9.181, "c": 9.258}, "sites": [["Nb", "2a", 0, 0, 0], ["Nb", "2b", 0.5, 0, 0], ["Nb", "4e", 0.25, 0.25, 0], ["Nb", "4f", 0.25, 0.25, 0.5], ["Nb", "8n", 0, 0.2503, 0.2567], ["Nb", "8o", 0.249, 0, 0.2416], ["Sn", "2c", 0.5, 0, 0.5], ["Sb", "2d", 0, 0, 0.5]], "relaxed_in": "r²SCAN", "starting_structure": "a calculated one from the Alexandria database"}, "values": {"sites": {"Nb1": {"Vzz_1e21_V_per_m2": -2.68, "asymmetry": 0.57, "isotope": "93Nb", "quadrupole_coupling_size_MHz": 20.7, "highest_NQR_line_MHz": 3.36}, "Nb2": {"Vzz_1e21_V_per_m2": -3.28, "asymmetry": 0.75, "isotope": "93Nb", "quadrupole_coupling_size_MHz": 25.4, "highest_NQR_line_MHz": 4.03}, "Nb3": {"Vzz_1e21_V_per_m2": 1.41, "asymmetry": 0.26, "isotope": "93Nb", "quadrupole_coupling_size_MHz": 10.9, "highest_NQR_line_MHz": 1.81}, "Nb4": {"Vzz_1e21_V_per_m2": -8.1, "asymmetry": 0.71, "isotope": "93Nb", "quadrupole_coupling_size_MHz": 62.6, "highest_NQR_line_MHz": 10.0}, "Nb5": {"Vzz_1e21_V_per_m2": -4.61, "asymmetry": 0.33, "isotope": "93Nb", "quadrupole_coupling_size_MHz": 35.7, "highest_NQR_line_MHz": 5.9}, "Nb6": {"Vzz_1e21_V_per_m2": -4.09, "asymmetry": 0.51, "isotope": "93Nb", "quadrupole_coupling_size_MHz": 31.7, "highest_NQR_line_MHz": 5.17}, "Sn": {"Vzz_1e21_V_per_m2": -4.92, "asymmetry": 0.77}, "Sb": {"Vzz_1e21_V_per_m2": 2.61, "asymmetry": 0.99, "isotope": "121Sb", "quadrupole_coupling_size_MHz": 34.2, "highest_NQR_line_MHz": 9.07}}}, "ground_state": {"method": "r²SCAN", "program": "dft", "energy_above_hull_meV_per_atom": 58, "magnetic_order": "none"}, "notes_on_the_results": {"notes": ["By Löwdin's projections, Sb's p orbital along the axis of Vzz holds 1.17 electrons, and the two across it 1.15 each on average. These counts move charge from anions to cations, so they compare only between sites with like neighbours, and to about 0.03 electron. In our tests an imbalance of under 0.2 electron followed the gradient poorly.", "At Nb1, Nb2, Nb3, Nb4, Nb5, Nb6 and Sn, a coarser mesh of k-points may change the gradient by up to a quarter, or by 0.04 × 10²¹ V/m² where it is small.", "Where the asymmetry is near 1, Vzz's sign and axis say little."]}, "run_times": {"this_property": ["r²SCAN single point with electric field gradients, 2 runs (16 atoms): 14 s (648 k-points) and 19 s (294 k-points) on 16 vCPUs.", "r²SCAN single point (16 atoms, 768 k-points): 65 s on 16 vCPUs (Intel Xeon).", "Together these used 26 vCPU-minutes."]}}